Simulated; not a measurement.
{"formula": "Cs4CeAc3Se8", "space_group": "R-3m", "property": "electric field gradients and quadrupole couplings", "method": {"name": "r²SCAN+rVV10", "program": "dft", "known_error": "In our tests on 74 crystals, none a known magnet or with a U, 83 quadrupole couplings lay typically 10% from the measured ones, but small ones can be far off, and in four salts with nearly degenerate d orbitals Fe's Mössbauer splittings were mostly 1.6 to 3 times too large."}, "notes": ["The gradients are for atoms at rest. Vzz is the tensor's principal value of largest size. A coupling is the size of eQVzz/h, for the isotope's tabulated quadrupole moment Q (Stone, IAEA, INDC(NDS)-0833, 2021). A site's number counts its element's sites in the structure's order.", "Spin–orbit coupling is left out, which can move the gradients at and beside Ce. In our tests it moved some heavy elements' by next to nothing, and Bi's in Bi₂Se₃ by over half.", "We haven't compared a gradient at Ac with measurement, so the known error doesn't cover it.", "The gradients are those of the magnetic state, whose order, uneven filling of the orbitals or slight distortion can give a site a gradient or an asymmetry that the structure's symmetry forbids. Where it makes a site's atoms differ, the largest is given. An NQR line leaves out the hyperfine field of that order, which would split it.", "The remaining notes are on the crystal's structure and ground state.", "r²SCAN leaves the 4f electron of trivalent Ce at the Fermi level, which can make an insulator a metal. A partly filled 4f shell has several states in r²SCAN, and a calculation can end in one that is up to 0.1 eV per atom above the lowest.", "r²SCAN+rVV10 can choose the wrong magnetic order, or give one to a crystal that really has none."], "caution": "The crystal's structure or ground state is in some doubt; see the notes after the results.", "values": {"sites": {"Cs1": {"Vzz_1e21_V_per_m2": -8.83, "asymmetry": 0.0, "Vzz_axis": "along c", "isotope": "133Cs", "quadrupole_coupling_size_MHz": 0.732, "highest_NQR_line_MHz": 0.157}, "Cs2": {"Vzz_1e21_V_per_m2": -10.3, "asymmetry": 0.13, "Vzz_axis": "along c", "isotope": "133Cs", "quadrupole_coupling_size_MHz": 0.854, "highest_NQR_line_MHz": 0.183}, "Ce": {"Vzz_1e21_V_per_m2": null}, "Ac": {"Vzz_1e21_V_per_m2": 12.1, "asymmetry": 0.23}, "Se1": {"Vzz_1e21_V_per_m2": 0.95, "asymmetry": 0.0}, "Se2": {"Vzz_1e21_V_per_m2": 1.85, "asymmetry": 0.3}}}, "structure": {"cell": {"a": 9.101, "c": 25.023}, "sites": [["Cs", "3a", 0, 0, 0], ["Cs", "9e", 0.5, 0, 0], ["Ce", "3b", 0, 0, 0.5], ["Ac", "9d", 0.5, 0, 0.5], ["Se", "6c", 0, 0, 0.2335], ["Se", "18h", 0.1622, 0.8378, 0.5653]], "relaxed_in": "r²SCAN+rVV10", "starting_structure": "a calculated one from the Alexandria database"}, "ground_state": {"method": "r²SCAN+rVV10", "program": "dft", "energy_above_hull_meV_per_atom": 4, "magnetic_order": "ferromagnetic", "kind_of_order_is_decided_in_this_method": false}, "notes_on_the_results": {"notes": ["In 10²¹ V/m², Vzz comes out as +3.22 (asymmetry 0.00) at Ce. That isn't given as a value, since the f shell may be partly filled, and this calculation can't be relied on for which of its orbitals are filled.", "The remaining notes are on the crystal's structure and ground state.", "The magnetic order is undecided, since the lowest states are too close to rank with confidence. The spins lie 9.1 Å or more apart and hardly couple, so they would be paramagnetic at all but the lowest temperatures.", "Beside the open 4f shell of trivalent Ce, the gap in r²SCAN+rVV10 usually opens at the 4f levels, and one of this size was typically a third of HSE06's in our tests."]}, "run_times": {"this_property": ["r²SCAN+rVV10 single point with electric field gradients (16 atoms, 4×4×4 k-mesh, spin-polarised): 47 s on 16 vCPUs (Intel Xeon)."]}}